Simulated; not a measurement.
{"material": "amorphous B₂Ge₂O₇ on 4H-SiC", "family": "amorphous insulators on GaN and silicon carbide", "design": {"channel": "4H-SiC", "host": "Ge", "guest": "B", "share": 0.5, "nitrogen": 0}, "what": "one periodic stack of amorphous B₂Ge₂O₇ and 4H-SiC(0001), with two interfaces", "formula": "B20C120Ge20H24O82Si120", "method": "Quenched from the melt with the learned potential PET-MAD, and partly relaxed in r²SCAN with the channel's inner planes held. The barriers use this stack's line-up, HSE06 edges for the channel, and dielectric-dependent PBE0 edges for the vibrating glass. The channel is two mirrored halves, whose backs are capped with hydrogen and face each other across a gap.", "check_against_measurements": {"summary": "Barriers for holes were compared with 18 photoemission values from three groups, mostly of simple oxides on GaN. A change of insulator within one group's values was 0.63 eV off, against 1.03 eV for predicting no change, but among the metal oxides alone it was hardly better than predicting no change. Barriers for electrons failed the same check (1.6 eV off, no better than no change), and oxynitrides, the interface's own dipole and the other properties are unchecked.", "properties": {"barrier for holes": {"bar": "missed, with an error in a change of 0.63 eV, where 0.5 was allowed and predicting no change gives 1.03", "least_change_taken_as_resolved": "0.65 eV"}}, "failed": {"barrier for electrons": "an error in a change of 1.63 eV, against a bar of 0.50 and 1.60 for predicting no change"}}, "known_limit": "Against 12 measured cases on GaN and SiC, ten of this method's conduction edges were within about 0.8 eV, as often high as low. MgO's was about 3 eV too low, and that of an oxide of Al and Ti 1.5 eV too high. So a change in the barrier for electrons between insulators was no better than predicting none.", "caveats": ["By our own rule, a cell is partly crystallised if its cations' strongest Bragg peak is over half a perfect crystal's. Glassy ones have 0.15 to 0.4 of it, and some lie between.", "The hybrid's gaps of these glasses can miss those of real films by about 2 eV either way. Silica's is 9.9 eV against a measured 8.9 (Afanas'ev and Stesmans, 2000), and MgO's barriers on GaN are 2.3 eV for holes and 0.1 for electrons, against a measured 1.2 and 2.8 (Supardan and colleagues, 2019)."], "quench_ps": 13.8, "partly_crystallised": false, "strongest_bragg_peak_of_the_cations": 0.188, "barriers_ev": {"electrons": 2.113, "holes": 3.053}, "r2scan_gap_at_one_k_point_ev": 1.651, "largest_force_left_ev_angstrom": 0.094, "structure_from_learned_potential": {"lattice_angstrom": [[9.228, 5.328, 0.0], [-9.228, 5.328, 0.0], [0.0, 0.0, 47.914]], "sites_fractional": [["Si", 0.9943, 0.496, 0.5734], ["Si", 0.1668, 0.8353, 0.5716], ["Si", 0.0028, 0.0033, 0.5714], ["Si", 0.1643, 0.3324, 0.5706], ["Si", 0.3327, 0.6689, 0.5716], ["Si", 0.3387, 0.1698, 0.5721], ["Si", 0.5003, 0.5022, 0.5723], ["Si", 0.6705, 0.837, 0.5731], ["Si", 0.5038, 0.005, 0.5714], ["Si", 0.6717, 0.3355, 0.5715], ["Si", 0.835, 0.6697, 0.5725], ["Si", 0.8328, 0.1731, 0.5727], ["C", 0.1643, 0.6658, 0.5599], ["C", 0.3346, 0.0015, 0.5586], ["C", 0.1701, 0.1682, 0.5592], ["C", 0.3335, 0.5016, 0.5585], ["C", 0.5021, 0.8352, 0.56], ["C", 0.5035, 0.3374, 0.5594], ["C", 0.667, 0.6687, 0.5595], ["C", 0.8347, 0.0045, 0.5596], ["C", 0.6673, 0.1685, 0.5575], ["C", 0.8347, 0.5046, 0.5587], ["C", 0.0007, 0.8355, 0.5585], ["C", 0.0005, 0.3347, 0.5583], ["Si", 0.1656, 0.6658, 0.5199], ["Si", 0.3335, 0.0004, 0.5194], ["Si", 0.1671, 0.1666, 0.5194], ["Si", 0.3333, 0.5003, 0.5193], ["Si", 0.5008, 0.8337, 0.5198], ["Si", 0.5009, 0.3342, 0.5197], ["Si", 0.6666, 0.6668, 0.5198], ["Si", 0.8332, 0.001, 0.5199], ["Si", 0.6669, 0.1669, 0.5191], ["Si", 0.8337, 0.501, 0.5196], ["Si", 0.9999, 0.8333, 0.5194], ["Si", 0.9997, 0.3336, 0.5194], ["C", 0.1667, 0.5, 0.5064], ["C", 0.3333, 0.8333, 0.5064], ["C", 0.1667, 1.0, 0.5064], ["C", 0.3333, 0.3333, 0.5064], ["C", 0.5, 0.6667, 0.5064], ["C", 0.5, 0.1667, 0.5064], ["C", 0.6667, 0.5, 0.5064], ["C", 0.8333, 0.8333, 0.5064], ["C", 0.6667, 1.0, 0.5064], ["C", 0.8333, 0.3333, 0.5064], ["C", 0.0, 0.6667, 0.5064], ["C", 0.0, 0.1667, 0.5064], ["Si", 0.1667, 0.5, 0.4668], ["Si", 0.3333, 0.8333, 0.4668], ["Si", 0.1667, 1.0, 0.4668], ["Si", 0.3333, 0.3333, 0.4668], ["Si", 0.5, 0.6667, 0.4668], ["Si", 0.5, 0.1667, 0.4668], ["Si", 0.6667, 0.5, 0.4668], ["Si", 0.8333, 0.8333, 0.4668], ["Si", 0.6667, 1.0, 0.4668], ["Si", 0.8333, 0.3333, 0.4668], ["Si", 0.0, 0.6667, 0.4668], ["Si", 0.0, 0.1667, 0.4668], ["C", 0.1667, 0.6667, 0.4537], ["C", 0.3333, 0.0, 0.4537], ["C", 0.1667, 0.1667, 0.4537], ["C", 0.3333, 0.5, 0.4537], ["C", 0.5, 0.8333, 0.4537], ["C", 0.5, 0.3333, 0.4537], ["C", 0.6667, 0.6667, 0.4537], ["C", 0.8333, 0.0, 0.4537], ["C", 0.6667, 0.1667, 0.4537], ["C", 0.8333, 0.5, 0.4537], ["C", 0.0, 0.8333, 0.4537], ["C", 0.0, 0.3333, 0.4537], ["Si", 0.1667, 0.6667, 0.4143], ["Si", 0.3333, 0.0, 0.4143], ["Si", 0.1667, 0.1667, 0.4143], ["Si", 0.3333, 0.5, 0.4143], ["Si", 0.5, 0.8333, 0.4143], ["Si", 0.5, 0.3333, 0.4143], ["Si", 0.6667, 0.6667, 0.4143], ["Si", 0.8333, 0.0, 0.4143], ["Si", 0.6667, 0.1667, 0.4143], ["Si", 0.8333, 0.5, 0.4143], ["Si", 0.0, 0.8333, 0.4143], ["Si", 0.0, 0.3333, 0.4143], ["C", 1.0, 0.5, 0.4013], ["C", 0.1667, 0.8333, 0.4013], ["C", 0.0, 0.0, 0.4013], ["C", 0.1667, 0.3333, 0.4013], ["C", 0.3333, 0.6667, 0.4013], ["C", 0.3333, 0.1667, 0.4013], ["C", 0.5, 0.5, 0.4013], ["C", 0.6667, 0.8333, 0.4013], ["C", 0.5, 1.0, 0.4013], ["C", 0.6667, 0.3333, 0.4013], ["C", 0.8333, 0.6667, 0.4013], ["C", 0.8333, 0.1667, 0.4013], ["Si", 1.0, 0.5, 0.3617], ["Si", 0.1667, 0.8333, 0.3617], ["Si", 0.0, 0.0, 0.3617], ["Si", 0.1667, 0.3333, 0.3617], ["Si", 0.3333, 0.6667, 0.3617], ["Si", 0.3333, 0.1667, 0.3617], ["Si", 0.5, 0.5, 0.3617], ["Si", 0.6667, 0.8333, 0.3617], ["Si", 0.5, 1.0, 0.3617], ["Si", 0.6667, 0.3333, 0.3617], ["Si", 0.8333, 0.6667, 0.3617], ["Si", 0.8333, 0.1667, 0.3617], ["C", 0.1667, 0.6667, 0.3486], ["C", 0.3333, 0.0, 0.3486], ["C", 0.1667, 0.1667, 0.3486], ["C", 0.3333, 0.5, 0.3486], ["C", 0.5, 0.8333, 0.3486], ["C", 0.5, 0.3333, 0.3486], ["C", 0.6667, 0.6667, 0.3486], ["C", 0.8333, 0.0, 0.3486], ["C", 0.6667, 0.1667, 0.3486], ["C", 0.8333, 0.5, 0.3486], ["C", 0.0, 0.8333, 0.3486], ["C", 0.0, 0.3333, 0.3486], ["H", 0.1667, 0.6667, 0.3263], ["H", 0.3333, 0.0, 0.3263], ["H", 0.1667, 0.1667, 0.3263], ["H", 0.3333, 0.5, 0.3263], ["H", 0.5, 0.8333, 0.3263], ["H", 0.5, 0.3333, 0.3263], ["H", 0.6667, 0.6667, 0.3263], ["H", 0.8333, 0.0, 0.3263], ["H", 0.6667, 0.1667, 0.3263], ["H", 0.8333, 0.5, 0.3263], ["H", 0.0, 0.8333, 0.3263], ["H", 0.0, 0.3333, 0.3263], ["Si", 0.9867, 0.4963, 0.0002], ["Si", 0.1674, 0.8345, 0.9995], ["Si", 0.9973, 0.9993, 0.9993], ["Si", 0.1606, 0.3336, 0.9992], ["Si", 0.3308, 0.6685, 0.9997], ["Si", 0.3394, 0.1705, 0.0006], ["Si", 0.5004, 0.5001, 0.0011], ["Si", 0.6628, 0.8354, 0.0018], ["Si", 0.4987, 0.9997, 0.0002], ["Si", 0.6669, 0.338, 0.0044], ["Si", 0.8307, 0.6743, 0.9993], ["Si", 0.8392, 0.1691, 0.0003], ["C", 0.1602, 0.6632, 0.0122], ["C", 0.3332, 0.0018, 0.0132], ["C", 0.1672, 0.1677, 0.0111], ["C", 0.3314, 0.4997, 0.0114], ["C", 0.4966, 0.8339, 0.014], ["C", 0.4997, 0.335, 0.0154], ["C", 0.664, 0.668, 0.0135], ["C", 0.8335, 0.0015, 0.0137], ["C", 0.6689, 0.1685, 0.012], ["C", 0.8304, 0.5071, 0.0141], ["C", 0.0005, 0.8352, 0.0124], ["C", 0.9987, 0.3368, 0.0138], ["Si", 0.1652, 0.6658, 0.0521], ["Si", 0.333, 0.0002, 0.0526], ["Si", 0.1666, 0.1665, 0.0519], ["Si", 0.3328, 0.5001, 0.0521], ["Si", 0.4991, 0.8333, 0.0529], ["Si", 0.4997, 0.3336, 0.0539], ["Si", 0.6663, 0.6667, 0.0528], ["Si", 0.8337, 0.0005, 0.0528], ["Si", 0.6671, 0.1662, 0.0526], ["Si", 0.8334, 0.5023, 0.0533], ["Si", 0.0002, 0.8336, 0.0522], ["Si", 0.0002, 0.3343, 0.0529], ["C", 0.1667, 0.5, 0.0656], ["C", 0.3333, 0.8333, 0.0656], ["C", 0.1667, 1.0, 0.0656], ["C", 0.3333, 0.3333, 0.0656], ["C", 0.5, 0.6667, 0.0656], ["C", 0.5, 0.1667, 0.0656], ["C", 0.6667, 0.5, 0.0656], ["C", 0.8333, 0.8333, 0.0656], ["C", 0.6667, 1.0, 0.0656], ["C", 0.8333, 0.3333, 0.0656], ["C", 0.0, 0.6667, 0.0656], ["C", 0.0, 0.1667, 0.0656], ["Si", 0.1667, 0.5, 0.1051], ["Si", 0.3333, 0.8333, 0.1051], ["Si", 0.1667, 1.0, 0.1051], ["Si", 0.3333, 0.3333, 0.1051], ["Si", 0.5, 0.6667, 0.1051], ["Si", 0.5, 0.1667, 0.1051], ["Si", 0.6667, 0.5, 0.1051], ["Si", 0.8333, 0.8333, 0.1051], ["Si", 0.6667, 1.0, 0.1051], ["Si", 0.8333, 0.3333, 0.1051], ["Si", 0.0, 0.6667, 0.1051], ["Si", 0.0, 0.1667, 0.1051], ["C", 0.1667, 0.6667, 0.1183], ["C", 0.3333, 0.0, 0.1183], ["C", 0.1667, 0.1667, 0.1183], ["C", 0.3333, 0.5, 0.1183], ["C", 0.5, 0.8333, 0.1183], ["C", 0.5, 0.3333, 0.1183], ["C", 0.6667, 0.6667, 0.1183], ["C", 0.8333, 0.0, 0.1183], ["C", 0.6667, 0.1667, 0.1183], ["C", 0.8333, 0.5, 0.1183], ["C", 0.0, 0.8333, 0.1183], ["C", 0.0, 0.3333, 0.1183], ["Si", 0.1667, 0.6667, 0.1577], ["Si", 0.3333, 0.0, 0.1577], ["Si", 0.1667, 0.1667, 0.1577], ["Si", 0.3333, 0.5, 0.1577], ["Si", 0.5, 0.8333, 0.1577], ["Si", 0.5, 0.3333, 0.1577], ["Si", 0.6667, 0.6667, 0.1577], ["Si", 0.8333, 0.0, 0.1577], ["Si", 0.6667, 0.1667, 0.1577], ["Si", 0.8333, 0.5, 0.1577], ["Si", 0.0, 0.8333, 0.1577], ["Si", 0.0, 0.3333, 0.1577], ["C", 1.0, 0.5, 0.1707], ["C", 0.1667, 0.8333, 0.1707], ["C", 0.0, 0.0, 0.1707], ["C", 0.1667, 0.3333, 0.1707], ["C", 0.3333, 0.6667, 0.1707], ["C", 0.3333, 0.1667, 0.1707], ["C", 0.5, 0.5, 0.1707], ["C", 0.6667, 0.8333, 0.1707], ["C", 0.5, 1.0, 0.1707], ["C", 0.6667, 0.3333, 0.1707], ["C", 0.8333, 0.6667, 0.1707], ["C", 0.8333, 0.1667, 0.1707], ["Si", 1.0, 0.5, 0.2102], ["Si", 0.1667, 0.8333, 0.2102], ["Si", 0.0, 0.0, 0.2102], ["Si", 0.1667, 0.3333, 0.2102], ["Si", 0.3333, 0.6667, 0.2102], ["Si", 0.3333, 0.1667, 0.2102], ["Si", 0.5, 0.5, 0.2102], ["Si", 0.6667, 0.8333, 0.2102], ["Si", 0.5, 1.0, 0.2102], ["Si", 0.6667, 0.3333, 0.2102], ["Si", 0.8333, 0.6667, 0.2102], ["Si", 0.8333, 0.1667, 0.2102], ["C", 0.1667, 0.6667, 0.2234], ["C", 0.3333, 0.0, 0.2234], ["C", 0.1667, 0.1667, 0.2234], ["C", 0.3333, 0.5, 0.2234], ["C", 0.5, 0.8333, 0.2234], ["C", 0.5, 0.3333, 0.2234], ["C", 0.6667, 0.6667, 0.2234], ["C", 0.8333, 0.0, 0.2234], ["C", 0.6667, 0.1667, 0.2234], ["C", 0.8333, 0.5, 0.2234], ["C", 0.0, 0.8333, 0.2234], ["C", 0.0, 0.3333, 0.2234], ["H", 0.1667, 0.6667, 0.2457], ["H", 0.3333, 0.0, 0.2457], ["H", 0.1667, 0.1667, 0.2457], ["H", 0.3333, 0.5, 0.2457], ["H", 0.5, 0.8333, 0.2457], ["H", 0.5, 0.3333, 0.2457], ["H", 0.6667, 0.6667, 0.2457], ["H", 0.8333, 0.0, 0.2457], ["H", 0.6667, 0.1667, 0.2457], ["H", 0.8333, 0.5, 0.2457], ["H", 0.0, 0.8333, 0.2457], ["H", 0.0, 0.3333, 0.2457], ["Ge", 0.8339, 0.2426, 0.9068], ["O", 0.3212, 0.306, 0.6846], ["O", 0.3557, 0.1759, 0.6062], ["Ge", 0.1847, 0.9375, 0.7545], ["Ge", 0.1838, 0.5728, 0.7906], ["B", 0.2929, 0.6244, 0.668], ["O", 0.6657, 0.8359, 0.968], ["O", 0.705, 0.7886, 0.7383], ["O", 0.1341, 0.8229, 0.7257], ["O", 0.8733, 0.8755, 0.6564], ["Ge", 0.4111, 0.0316, 0.8425], ["O", 0.5457, 0.8605, 0.7844], ["O", 0.2183, 0.3561, 0.7528], ["O", 0.5935, 0.5031, 0.7562], ["O", 0.8117, 0.2883, 0.8738], ["O", 0.1861, 0.8387, 0.9657], ["O", 0.993, 0.7351, 0.8568], ["Ge", 0.7522, 0.6717, 0.7546], ["O", 0.991, 0.6439, 0.6934], ["O", 0.7253, 0.06, 0.9128], ["B", 0.7218, 0.7008, 0.8125], ["Ge", 0.1017, 0.4042, 0.7366], ["O", 0.7077, 0.2687, 0.6906], ["B", 0.967, 0.2662, 0.7931], ["O", 0.0276, 0.5004, 0.863], ["O", 0.1664, 0.4488, 0.7023], ["B", 0.8824, 0.4291, 0.8628], ["B", 0.4163, 0.2302, 0.8008], ["O", 0.333, 0.6832, 0.966], ["O", 0.5532, 0.2147, 0.6532], ["B", 0.3019, 0.1722, 0.6927], ["O", 0.511, 0.2799, 0.7791], ["O", 0.2468, 0.8844, 0.828], ["B", 0.1821, 0.8602, 0.633], ["O", 0.5065, 0.0104, 0.6055], ["B", 0.6977, 0.2744, 0.6617], ["O", 0.8239, 0.6912, 0.9649], ["O", 0.977, 0.9868, 0.9651], ["O", 0.4142, 0.7706, 0.7324], ["O", 0.2851, 0.7153, 0.8668], ["O", 0.1514, 0.0787, 0.7486], ["Ge", 0.4478, 0.1071, 0.626], ["Ge", 0.5021, 0.8359, 0.7005], ["O", 0.3289, 0.6558, 0.6065], ["O", 0.7782, 0.8634, 0.9162], ["O", 0.5603, 0.8305, 0.8948], ["O", 0.9147, 0.9369, 0.7111], ["B", 0.8549, 0.6338, 0.8487], ["O", 0.689, 0.9108, 0.6988], ["O", 0.9994, 0.2889, 0.9239], ["O", 0.0007, 0.9976, 0.6058], ["O", 0.0184, 0.1793, 0.6701], ["O", 0.2563, 0.4868, 0.6529], ["B", 0.4991, 0.7269, 0.7975], ["B", 0.7697, 0.8774, 0.716], ["O", 0.4907, 0.9889, 0.9664], ["B", 0.001, 0.7114, 0.7184], ["O", 0.8373, 0.6881, 0.6069], ["O", 0.2715, 0.7768, 0.7827], ["O", 0.6895, 0.8406, 0.6076], ["B", 0.6865, 0.9183, 0.907], ["Ge", 0.548, 0.1347, 0.7062], ["O", 0.3017, 0.9697, 0.6447], ["O", 0.1122, 0.5461, 0.7559], ["O", 0.1759, 0.0461, 0.6864], ["B", 0.826, 0.3318, 0.616], ["O", 0.1732, 0.3362, 0.6053], ["Ge", 0.3395, 0.8381, 0.9498], ["O", 0.7687, 0.3407, 0.927], ["B", 0.084, 0.6943, 0.6714], ["B", 0.6054, 0.3837, 0.7618], ["O", 0.3954, 0.2081, 0.9668], ["B", 0.9995, 0.2633, 0.9515], ["Ge", 0.1271, 0.6853, 0.8513], ["O", 0.7639, 0.6757, 0.8377], ["O", 0.8167, 0.3299, 0.646], ["Ge", 0.8486, 0.8474, 0.6207], ["O", 0.4816, 0.5023, 0.6074], ["O", 0.9204, 0.2701, 0.7326], ["O", 0.1093, 0.8678, 0.7871], ["O", 0.8687, 0.1839, 0.9664], ["O", 0.8837, 0.6634, 0.7351], ["O", 0.1637, 0.8331, 0.6053], ["O", 0.8041, 0.7132, 0.7893], ["Ge", 0.1641, 0.2024, 0.7739], ["O", 0.3298, 0.8326, 0.9154], ["O", 0.1307, 0.3225, 0.9655], ["Ge", 0.8144, 0.8433, 0.9502], ["O", 0.0784, 0.3914, 0.8036], ["O", 0.4109, 0.1784, 0.7088], ["O", 0.5277, 0.9613, 0.848], ["O", 0.6223, 0.0938, 0.7373], ["O", 0.3766, 0.0204, 0.8787], ["O", 0.9601, 0.4651, 0.6065], ["Ge", 0.429, 0.8788, 0.7612], ["Ge", 0.1781, 0.3348, 0.6781], ["O", 0.0962, 0.6507, 0.8131], ["O", 0.4303, 0.6902, 0.6771], ["O", 0.691, 0.3295, 0.6049], ["O", 0.3755, 0.0086, 0.7555], ["O", 0.4677, 0.9687, 0.6888], ["O", 0.461, 0.1892, 0.8242], ["O", 0.8298, 0.2014, 0.6058], ["O", 0.7188, 0.3752, 0.7501], ["O", 0.5102, 0.4675, 0.9669], ["O", 0.1985, 0.6689, 0.6691], ["B", 0.7971, 0.3929, 0.9525], ["O", 0.8306, 0.2481, 0.7874], ["Ge", 0.7736, 0.2463, 0.7531], ["Ge", 0.3198, 0.4954, 0.6172], ["Ge", 0.4285, 0.8774, 0.8815], ["O", 0.0696, 0.7727, 0.6509], ["O", 0.6602, 0.3573, 0.9683], ["O", 0.9252, 0.4616, 0.9668], ["Ge", 0.9982, 0.0081, 0.6789], ["B", 0.183, 0.8106, 0.802], ["O", 0.6001, 0.7107, 0.8118], ["B", 0.5126, 0.3423, 0.9639], ["O", 0.282, 0.2175, 0.8005], ["O", 0.9915, 0.1536, 0.7871], ["O", 0.361, 0.6073, 0.7979], ["O", 0.8002, 0.4871, 0.8538]]}, "structure_after_r2scan": {"lattice_angstrom": [[9.228, 5.328, 0.0], [-9.228, 5.328, 0.0], [0.0, 0.0, 47.914]], "sites_fractional": [["Si", 0.9939, 0.4939, 0.573], ["Si", 0.1664, 0.833, 0.5715], ["Si", 0.0023, 0.0013, 0.5713], ["Si", 0.1637, 0.3303, 0.5705], ["Si", 0.3321, 0.666, 0.5719], ["Si", 0.3385, 0.1668, 0.5723], ["Si", 0.5001, 0.4999, 0.572], ["Si", 0.6708, 0.8348, 0.5731], ["Si", 0.5035, 0.0023, 0.571], ["Si", 0.671, 0.3333, 0.5714], ["Si", 0.8347, 0.6673, 0.572], ["Si", 0.8326, 0.1707, 0.5723], ["C", 0.1646, 0.6641, 0.56], ["C", 0.3341, 0.9992, 0.5586], ["C", 0.1701, 0.1663, 0.5593], ["C", 0.3332, 0.4996, 0.5585], ["C", 0.5017, 0.8325, 0.5601], ["C", 0.5027, 0.3349, 0.5595], ["C", 0.6665, 0.6665, 0.5594], ["C", 0.8345, 0.0025, 0.5595], ["C", 0.6668, 0.1663, 0.5573], ["C", 0.8342, 0.5023, 0.5585], ["C", 0.0009, 0.8338, 0.5584], ["C", 0.0005, 0.3329, 0.5581], ["Si", 0.1656, 0.6654, 0.5199], ["Si", 0.3334, 0.0001, 0.5194], ["Si", 0.1672, 0.1662, 0.5195], ["Si", 0.3332, 0.5001, 0.5193], ["Si", 0.5007, 0.8331, 0.5199], ["Si", 0.5008, 0.3337, 0.5197], ["Si", 0.6665, 0.6664, 0.5198], ["Si", 0.8331, 0.0007, 0.5199], ["Si", 0.6668, 0.1666, 0.519], ["Si", 0.8336, 0.5007, 0.5195], ["Si", 1.0, 0.8331, 0.5194], ["Si", 0.9998, 0.3332, 0.5193], ["C", 0.1667, 0.5, 0.5064], ["C", 0.3333, 0.8333, 0.5064], ["C", 0.1667, 1.0, 0.5064], ["C", 0.3333, 0.3333, 0.5064], ["C", 0.5, 0.6667, 0.5064], ["C", 0.5, 0.1667, 0.5064], ["C", 0.6667, 0.5, 0.5064], ["C", 0.8333, 0.8333, 0.5064], ["C", 0.6667, 1.0, 0.5064], ["C", 0.8333, 0.3333, 0.5064], ["C", 0.0, 0.6667, 0.5064], ["C", 0.0, 0.1667, 0.5064], ["Si", 0.1667, 0.5, 0.4668], ["Si", 0.3333, 0.8333, 0.4668], ["Si", 0.1667, 1.0, 0.4668], ["Si", 0.3333, 0.3333, 0.4668], ["Si", 0.5, 0.6667, 0.4668], ["Si", 0.5, 0.1667, 0.4668], ["Si", 0.6667, 0.5, 0.4668], ["Si", 0.8333, 0.8333, 0.4668], ["Si", 0.6667, 1.0, 0.4668], ["Si", 0.8333, 0.3333, 0.4668], ["Si", 0.0, 0.6667, 0.4668], ["Si", 0.0, 0.1667, 0.4668], ["C", 0.1667, 0.6667, 0.4537], ["C", 0.3333, 0.0, 0.4537], ["C", 0.1667, 0.1667, 0.4537], ["C", 0.3333, 0.5, 0.4537], ["C", 0.5, 0.8333, 0.4537], ["C", 0.5, 0.3333, 0.4537], ["C", 0.6667, 0.6667, 0.4537], ["C", 0.8333, 0.0, 0.4537], ["C", 0.6667, 0.1667, 0.4537], ["C", 0.8333, 0.5, 0.4537], ["C", 0.0, 0.8333, 0.4537], ["C", 0.0, 0.3333, 0.4537], ["Si", 0.1667, 0.6667, 0.4143], ["Si", 0.3333, 0.0, 0.4143], ["Si", 0.1667, 0.1667, 0.4143], ["Si", 0.3333, 0.5, 0.4143], ["Si", 0.5, 0.8333, 0.4143], ["Si", 0.5, 0.3333, 0.4143], ["Si", 0.6667, 0.6667, 0.4143], ["Si", 0.8333, 0.0, 0.4143], ["Si", 0.6667, 0.1667, 0.4143], ["Si", 0.8333, 0.5, 0.4143], ["Si", 0.0, 0.8333, 0.4143], ["Si", 0.0, 0.3333, 0.4143], ["C", 1.0, 0.5, 0.4013], ["C", 0.1667, 0.8333, 0.4013], ["C", 0.0, 0.0, 0.4013], ["C", 0.1667, 0.3333, 0.4013], ["C", 0.3333, 0.6667, 0.4013], ["C", 0.3333, 0.1667, 0.4013], ["C", 0.5, 0.5, 0.4013], ["C", 0.6667, 0.8333, 0.4013], ["C", 0.5, 1.0, 0.4013], ["C", 0.6667, 0.3333, 0.4013], ["C", 0.8333, 0.6667, 0.4013], ["C", 0.8333, 0.1667, 0.4013], ["Si", 1.0, 0.5, 0.3617], ["Si", 0.1667, 0.8333, 0.3617], ["Si", 0.0, 0.0, 0.3617], ["Si", 0.1667, 0.3333, 0.3617], ["Si", 0.3333, 0.6667, 0.3617], ["Si", 0.3333, 0.1667, 0.3617], ["Si", 0.5, 0.5, 0.3617], ["Si", 0.6667, 0.8333, 0.3617], ["Si", 0.5, 1.0, 0.3617], ["Si", 0.6667, 0.3333, 0.3617], ["Si", 0.8333, 0.6667, 0.3617], ["Si", 0.8333, 0.1667, 0.3617], ["C", 0.1667, 0.6667, 0.3486], ["C", 0.3333, 0.0, 0.3486], ["C", 0.1667, 0.1667, 0.3486], ["C", 0.3333, 0.5, 0.3486], ["C", 0.5, 0.8333, 0.3486], ["C", 0.5, 0.3333, 0.3486], ["C", 0.6667, 0.6667, 0.3486], ["C", 0.8333, 0.0, 0.3486], ["C", 0.6667, 0.1667, 0.3486], ["C", 0.8333, 0.5, 0.3486], ["C", 0.0, 0.8333, 0.3486], ["C", 0.0, 0.3333, 0.3486], ["H", 0.1667, 0.6667, 0.3263], ["H", 0.3333, 0.0, 0.3263], ["H", 0.1667, 0.1667, 0.3263], ["H", 0.3333, 0.5, 0.3263], ["H", 0.5, 0.8333, 0.3263], ["H", 0.5, 0.3333, 0.3263], ["H", 0.6667, 0.6667, 0.3263], ["H", 0.8333, 0.0, 0.3263], ["H", 0.6667, 0.1667, 0.3263], ["H", 0.8333, 0.5, 0.3263], ["H", 0.0, 0.8333, 0.3263], ["H", 0.0, 0.3333, 0.3263], ["Si", 0.987, 0.494, 0.9999], ["Si", 0.1672, 0.8326, 0.9992], ["Si", 0.9978, 0.9975, 0.9995], ["Si", 0.1606, 0.3315, 0.9991], ["Si", 0.3307, 0.6661, 0.9995], ["Si", 0.3388, 0.1686, 0.0003], ["Si", 0.5007, 0.4989, 0.0006], ["Si", 0.6632, 0.8333, 0.0013], ["Si", 0.4981, 0.9975, 0.9997], ["Si", 0.6667, 0.3358, 0.0038], ["Si", 0.8313, 0.6713, 0.9994], ["Si", 0.8386, 0.1665, 0.0003], ["C", 0.1602, 0.6616, 0.0121], ["C", 0.3331, 0.0004, 0.013], ["C", 0.1673, 0.1663, 0.0112], ["C", 0.3314, 0.4979, 0.0113], ["C", 0.4972, 0.8323, 0.0137], ["C", 0.4999, 0.3337, 0.0152], ["C", 0.6642, 0.6663, 0.0134], ["C", 0.833, 0.9994, 0.0137], ["C", 0.6683, 0.1665, 0.0118], ["C", 0.8303, 0.5045, 0.0139], ["C", 0.0009, 0.8333, 0.0126], ["C", 0.9987, 0.335, 0.0138], ["Si", 0.1649, 0.6652, 0.052], ["Si", 0.3329, 1.0, 0.0524], ["Si", 0.1666, 0.1661, 0.0519], ["Si", 0.3329, 0.4997, 0.0519], ["Si", 0.4993, 0.833, 0.0527], ["Si", 0.4999, 0.3334, 0.0537], ["Si", 0.6662, 0.6663, 0.0527], ["Si", 0.8335, 0.0, 0.0527], ["Si", 0.6669, 0.1658, 0.0524], ["Si", 0.8334, 0.5019, 0.0531], ["Si", 0.0003, 0.8332, 0.0522], ["Si", 0.0002, 0.334, 0.0527], ["C", 0.1667, 0.5, 0.0656], ["C", 0.3333, 0.8333, 0.0656], ["C", 0.1667, 1.0, 0.0656], ["C", 0.3333, 0.3333, 0.0656], ["C", 0.5, 0.6667, 0.0656], ["C", 0.5, 0.1667, 0.0656], ["C", 0.6667, 0.5, 0.0656], ["C", 0.8333, 0.8333, 0.0656], ["C", 0.6667, 1.0, 0.0656], ["C", 0.8333, 0.3333, 0.0656], ["C", 0.0, 0.6667, 0.0656], ["C", 0.0, 0.1667, 0.0656], ["Si", 0.1667, 0.5, 0.1051], ["Si", 0.3333, 0.8333, 0.1051], ["Si", 0.1667, 1.0, 0.1051], ["Si", 0.3333, 0.3333, 0.1051], ["Si", 0.5, 0.6667, 0.1051], ["Si", 0.5, 0.1667, 0.1051], ["Si", 0.6667, 0.5, 0.1051], ["Si", 0.8333, 0.8333, 0.1051], ["Si", 0.6667, 1.0, 0.1051], ["Si", 0.8333, 0.3333, 0.1051], ["Si", 0.0, 0.6667, 0.1051], ["Si", 0.0, 0.1667, 0.1051], ["C", 0.1667, 0.6667, 0.1183], ["C", 0.3333, 0.0, 0.1183], ["C", 0.1667, 0.1667, 0.1183], ["C", 0.3333, 0.5, 0.1183], ["C", 0.5, 0.8333, 0.1183], ["C", 0.5, 0.3333, 0.1183], ["C", 0.6667, 0.6667, 0.1183], ["C", 0.8333, 0.0, 0.1183], ["C", 0.6667, 0.1667, 0.1183], ["C", 0.8333, 0.5, 0.1183], ["C", 0.0, 0.8333, 0.1183], ["C", 0.0, 0.3333, 0.1183], ["Si", 0.1667, 0.6667, 0.1577], ["Si", 0.3333, 0.0, 0.1577], ["Si", 0.1667, 0.1667, 0.1577], ["Si", 0.3333, 0.5, 0.1577], ["Si", 0.5, 0.8333, 0.1577], ["Si", 0.5, 0.3333, 0.1577], ["Si", 0.6667, 0.6667, 0.1577], ["Si", 0.8333, 0.0, 0.1577], ["Si", 0.6667, 0.1667, 0.1577], ["Si", 0.8333, 0.5, 0.1577], ["Si", 0.0, 0.8333, 0.1577], ["Si", 0.0, 0.3333, 0.1577], ["C", 1.0, 0.5, 0.1707], ["C", 0.1667, 0.8333, 0.1707], ["C", 0.0, 0.0, 0.1707], ["C", 0.1667, 0.3333, 0.1707], ["C", 0.3333, 0.6667, 0.1707], ["C", 0.3333, 0.1667, 0.1707], ["C", 0.5, 0.5, 0.1707], ["C", 0.6667, 0.8333, 0.1707], ["C", 0.5, 1.0, 0.1707], ["C", 0.6667, 0.3333, 0.1707], ["C", 0.8333, 0.6667, 0.1707], ["C", 0.8333, 0.1667, 0.1707], ["Si", 1.0, 0.5, 0.2102], ["Si", 0.1667, 0.8333, 0.2102], ["Si", 0.0, 0.0, 0.2102], ["Si", 0.1667, 0.3333, 0.2102], ["Si", 0.3333, 0.6667, 0.2102], ["Si", 0.3333, 0.1667, 0.2102], ["Si", 0.5, 0.5, 0.2102], ["Si", 0.6667, 0.8333, 0.2102], ["Si", 0.5, 1.0, 0.2102], ["Si", 0.6667, 0.3333, 0.2102], ["Si", 0.8333, 0.6667, 0.2102], ["Si", 0.8333, 0.1667, 0.2102], ["C", 0.1667, 0.6667, 0.2234], ["C", 0.3333, 0.0, 0.2234], ["C", 0.1667, 0.1667, 0.2234], ["C", 0.3333, 0.5, 0.2234], ["C", 0.5, 0.8333, 0.2234], ["C", 0.5, 0.3333, 0.2234], ["C", 0.6667, 0.6667, 0.2234], ["C", 0.8333, 0.0, 0.2234], ["C", 0.6667, 0.1667, 0.2234], ["C", 0.8333, 0.5, 0.2234], ["C", 0.0, 0.8333, 0.2234], ["C", 0.0, 0.3333, 0.2234], ["H", 0.1667, 0.6667, 0.2457], ["H", 0.3333, 0.0, 0.2457], ["H", 0.1667, 0.1667, 0.2457], ["H", 0.3333, 0.5, 0.2457], ["H", 0.5, 0.8333, 0.2457], ["H", 0.5, 0.3333, 0.2457], ["H", 0.6667, 0.6667, 0.2457], ["H", 0.8333, 0.0, 0.2457], ["H", 0.6667, 0.1667, 0.2457], ["H", 0.8333, 0.5, 0.2457], ["H", 0.0, 0.8333, 0.2457], ["H", 0.0, 0.3333, 0.2457], ["Ge", 0.8265, 0.2194, 0.908], ["O", 0.3375, 0.2756, 0.683], ["O", 0.356, 0.1688, 0.6065], ["Ge", 0.2005, 0.8965, 0.7574], ["Ge", 0.1898, 0.5258, 0.7944], ["B", 0.299, 0.6029, 0.6706], ["O", 0.6697, 0.8325, 0.9673], ["O", 0.7249, 0.7733, 0.7406], ["O", 0.1651, 0.7908, 0.7275], ["O", 0.8843, 0.8601, 0.656], ["Ge", 0.4316, 0.9934, 0.8402], ["O", 0.5528, 0.813, 0.7878], ["O", 0.2317, 0.3083, 0.755], ["O", 0.6273, 0.4919, 0.7583], ["O", 0.798, 0.2567, 0.8746], ["O", 0.1851, 0.8351, 0.9654], ["O", 0.0116, 0.706, 0.8611], ["Ge", 0.779, 0.6644, 0.7579], ["O", 0.9946, 0.6389, 0.6944], ["O", 0.7106, 0.0378, 0.9139], ["B", 0.7378, 0.6833, 0.8164], ["Ge", 0.1187, 0.3621, 0.739], ["O", 0.7124, 0.256, 0.6906], ["B", 0.9772, 0.2205, 0.7954], ["O", 0.0255, 0.458, 0.8663], ["O", 0.1915, 0.4181, 0.7056], ["B", 0.8804, 0.3965, 0.864], ["B", 0.4368, 0.1857, 0.7982], ["O", 0.3325, 0.6786, 0.9658], ["O", 0.5536, 0.1987, 0.6537], ["B", 0.3102, 0.1415, 0.6933], ["O", 0.5175, 0.2581, 0.7757], ["O", 0.2608, 0.8501, 0.8284], ["B", 0.1874, 0.8429, 0.633], ["O", 0.5068, 0.0048, 0.605], ["B", 0.699, 0.2636, 0.6617], ["O", 0.8278, 0.6864, 0.9649], ["O", 0.9806, 0.9844, 0.9653], ["O", 0.4307, 0.7448, 0.7344], ["O", 0.2916, 0.6787, 0.8701], ["O", 0.1567, 0.0296, 0.7508], ["Ge", 0.4468, 0.0976, 0.626], ["Ge", 0.5149, 0.8169, 0.7026], ["O", 0.3262, 0.6486, 0.6069], ["O", 0.7907, 0.8597, 0.9164], ["O", 0.5601, 0.8016, 0.8978], ["O", 0.9277, 0.917, 0.7115], ["B", 0.8734, 0.6146, 0.8513], ["O", 0.7003, 0.8852, 0.7001], ["O", 0.9952, 0.2678, 0.9236], ["O", 0.9992, 0.9947, 0.6056], ["O", 0.0347, 0.1621, 0.6702], ["O", 0.2679, 0.4694, 0.6544], ["B", 0.5042, 0.6827, 0.8023], ["B", 0.7842, 0.8575, 0.7176], ["O", 0.4888, 0.9851, 0.9659], ["B", 0.0233, 0.6969, 0.7206], ["O", 0.8374, 0.6842, 0.6063], ["O", 0.2747, 0.7266, 0.7846], ["O", 0.6911, 0.8376, 0.6076], ["B", 0.6862, 0.8998, 0.9088], ["Ge", 0.5609, 0.1167, 0.7072], ["O", 0.3057, 0.9544, 0.6448], ["O", 0.124, 0.4981, 0.7593], ["O", 0.1814, 0.0179, 0.6876], ["B", 0.8263, 0.3284, 0.6158], ["O", 0.1724, 0.3339, 0.6051], ["Ge", 0.3377, 0.8327, 0.9498], ["O", 0.7704, 0.3275, 0.9273], ["B", 0.0905, 0.6735, 0.6729], ["B", 0.6341, 0.3694, 0.7634], ["O", 0.3947, 0.2066, 0.9666], ["B", 0.9991, 0.2539, 0.9516], ["Ge", 0.1319, 0.6409, 0.8549], ["O", 0.7936, 0.6704, 0.8411], ["O", 0.8173, 0.3257, 0.6458], ["Ge", 0.8498, 0.8426, 0.6205], ["O", 0.4813, 0.4983, 0.607], ["O", 0.935, 0.2376, 0.7334], ["O", 0.1129, 0.8155, 0.7885], ["O", 0.8679, 0.1784, 0.9664], ["O", 0.9188, 0.6639, 0.74], ["O", 0.1626, 0.8299, 0.6051], ["O", 0.8197, 0.709, 0.7927], ["Ge", 0.1763, 0.155, 0.7762], ["O", 0.3295, 0.8229, 0.9154], ["O", 0.1307, 0.3181, 0.9653], ["Ge", 0.8207, 0.8386, 0.9507], ["O", 0.0861, 0.3448, 0.807], ["O", 0.4128, 0.1435, 0.7108], ["O", 0.5342, 0.9103, 0.848], ["O", 0.6376, 0.0821, 0.7378], ["O", 0.3985, 0.9999, 0.876], ["O", 0.9593, 0.4619, 0.6061], ["Ge", 0.4357, 0.8337, 0.7653], ["Ge", 0.1983, 0.3128, 0.6788], ["O", 0.1056, 0.6085, 0.8168], ["O", 0.4374, 0.6735, 0.6786], ["O", 0.6902, 0.3258, 0.6047], ["O", 0.3917, 0.9714, 0.7618], ["O", 0.4845, 0.9505, 0.6899], ["O", 0.4998, 0.1421, 0.818], ["O", 0.8296, 0.1983, 0.6054], ["O", 0.7546, 0.3639, 0.7549], ["O", 0.5114, 0.4662, 0.9665], ["O", 0.1951, 0.6339, 0.6735], ["B", 0.7979, 0.3852, 0.9523], ["O", 0.8427, 0.203, 0.7884], ["Ge", 0.7929, 0.2221, 0.7545], ["Ge", 0.3203, 0.4893, 0.6176], ["Ge", 0.4344, 0.8491, 0.8823], ["O", 0.0816, 0.7436, 0.6503], ["O", 0.6602, 0.3543, 0.9675], ["O", 0.9263, 0.458, 0.9665], ["Ge", 0.0074, 0.9884, 0.6793], ["B", 0.1911, 0.7669, 0.8042], ["O", 0.6037, 0.6671, 0.8171], ["B", 0.5115, 0.3402, 0.9635], ["O", 0.2968, 0.1584, 0.8014], ["O", 0.0049, 0.1098, 0.7893], ["O", 0.3664, 0.5629, 0.8026], ["O", 0.8113, 0.4648, 0.853]]}, "definitions": "The barrier for holes is the channel's valence edge less the insulator's, and that for electrons is the insulator's conduction edge less the channel's. By our own rule, the glass's valence edge passes over one filled level for every 20 anions, which in oxides usually puts it 0.2 to 0.7 eV under the highest, and with nitrogen can put it further. Its conduction edge passes over up to as many empty levels that are spread over fewer than ten atoms.", "run_times": ["r²SCAN and HSE06 on the channel's crystal (8 atoms): 8 s on 16 vCPUs (Intel Xeon).", "melt, quench and vibrations of the glass with PET-MAD, 6 runs (121 atoms): 1,031 to 1,606 s each on 4 vCPUs (Intel Xeon).", "r²SCAN relaxation of the glass in the DFT code, 6 runs (121 atoms): 335 to 755 s each on 16 vCPUs (AMD EPYC, Intel Xeon).", "levels of the glass in the DFT code, once with HSE06 and twice with dielectric-dependent PBE0, 6 runs (121 atoms): 396 to 539 s each on 16 vCPUs (AMD EPYC, Intel Xeon).", "melt and quench of the insulator on the channel with PET-MAD, 10 runs (290 atoms): 1,185 to 2,046 s each on 16 vCPUs (AMD EPYC).", "r²SCAN relaxation of the stack in the DFT code, 10 runs (386 atoms): 217 to 989 s each on 16 vCPUs (AMD EPYC, Intel Xeon)."]}